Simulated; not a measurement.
{"material": "rutile TiO₂, as a (001) film at +2% biaxial strain", "wanted": "its permittivity, soft modes and gap, as a capacitor's dielectric", "series": ["rutile TiO₂, as a (hkl) film at +2% biaxial strain: the film's plane changes", "rutile TiO₂, as a (001) film under biaxial strain: the strain changes"], "method": "Plane-wave PAW DFT in VASP 6.6.1 (a patched build, r10), at 0 K and without spin, in a neutral periodic cell, Ti₈O₁₆. It has a cutoff of 600 eV, mostly the GW potentials, a correction for Pulay stress, and 16 k-points, moved a quarter of a step off Γ. The learned potential PET-MAD searched for distortions from 33 shaken starts, and PBEsol relaxed its lowest minimum. Each functional relaxed the atoms and the lattice itself, and went on downhill wherever a vibration at Γ was unstable, alone or with a strain, whose stiffness was taken from the learned potential. So only distortions with this cell's period were tried. The film is a bulk cell with no surfaces, which can stretch and shear out of its plane. Its strain is counted from the stress-free cell's lattice in the same functional, made tetragonal at its own volume, and is positive in tension. Force constants are by central differences: along all 69 directions in PBEsol, and along the soft and polar ones (14 in r²SCAN+rVV10 and 16 in the LDA) in the others, with PBEsol's between the rest. Optical permittivities and Born charges are by perturbation theory, which VASP doesn't have for meta-GGAs. So each permittivity that is labelled r²SCAN+rVV10 has that functional's structure and forces, but PBEsol's optical part and Born charges on that structure. For fields of 1 MV/cm, the atoms are relaxed at fixed strain under the field's forces on their zero-field Born charges, with the symmetry that the field leaves. Gaps are on a finer mesh through Γ. A hybrid's is for the r²SCAN+rVV10 structure, as PBEsol's gap there plus the hybrid's change from it on a coarse mesh. The dielectric-dependent hybrid is PBE0 with its share of exact exchange set to 1 over PBEsol's mean optical permittivity there.", "definitions": "Permittivities are relative and at fixed strain, for one domain with classical ions at 0 K, and have no part from moving walls, hopping defects or carriers. a, b and c are the conventional axes of the ideal rutile structure, as this cell deforms them. Where it shears them, values along a, b and c are along the three perpendicular directions that lie nearest to them. A mean is a third of the trace. A numerical range is for every force constant being 0.1 eV/Å² stiffer or softer, and a permittivity is given as over a value where a direction that carries a dipole is too flat to resolve. The permittivity between two fields is the change in electric displacement over the change in field, each applied to the relaxed cell. An axis's soft mode is the lowest transverse vibration that gives at least a tenth of the ions' permittivity along it, or else the one that gives most. Where several give about a tenth, a slight change in the forces can change which that is. Even with no strain, a film's plane can split equal vibrations, and so their share. A negative frequency is an imaginary one. A polar distortion is one that allows a polarisation which the ions on their ideal sites wouldn't, and may be only a dopant's off-centring. Shifts are from the nearest ideal sites, less the anions' mean shift. Their polarisation has no part from the electrons, and includes that of the atoms that move around a dopant or vacancy, which isn't ferroelectricity. Space groups hold within 0.012 Å, and coordinations are Hoppe's effective ones. A cell's framework is the bonds of the cations on Ti's sites, up to 1.3 times each one's mean length. The cell counts as its phase while it keeps most of the ideal framework's bonds, gains few others, and keeps roughly its shape, so it may be tilted, distorted, or rebuilt around a dopant.", "known_errors": ["Against measurements, where the first method is judged by marks that were set beforehand. In these checks alone, a cell with any polar distortion counts as having a 1/ε of 0, since none of the measured crystals is ferroelectric.", "1/ε of rutile, anatase, SnO₂ and GeO₂ at room temperature, in r²SCAN+rVV10, PBEsol and the LDA: 7 values are off by a mean 27%, 31% and 21%, or with signs −23%, −31% and −19% (mark 20%). That misses.", "1/ε of rutile, titanates and BaZrO₃ under 50 K, in r²SCAN+rVV10, PBEsol and the LDA: 6 values are off by a mean 32%, 49% and 31%, or with signs −27%, −49% and −2.7% (mark 20%). That misses.", "1/ε between undoped oxides or their axes, in r²SCAN+rVV10, PBEsol and the LDA: 20 changes are off by 23%, 24% and 26% of their mean size (mark 50%); the sign is right in 20, 20 and 20 of 20 (mark 80%). That passes. Scored again afterwards, with each polar cell's own permittivity: 20 changes are off by 24%, 26% and 26% of their mean size; the sign is right in 20, 19 and 20 of 20.", "Anatase's soft mode under strain, with no measurement on strained rutile, in r²SCAN+rVV10, PBEsol and the LDA: 3 changes are off by 113%, 121% and 62% of their mean size (mark 50%); the sign is right in 3, 3 and 3 of 3 (mark 100%). That misses.", "SrTiO₃'s permittivity between ±1 MV/cm at room temperature, from a fit that is probably extrapolated, and which of two directions in rutile a field lowers more, in r²SCAN+rVV10, PBEsol and the LDA: 1 value is off by 39%, 54% and 17%, or with signs 39%, 54% and 17% (mark 30%); the sign is right in 1, 1 and 1 of 1 (mark 100%). That misses.", "Undoped oxides' soft modes at room temperature, in r²SCAN+rVV10, PBEsol and the LDA: 11 values are off by a mean 17%, 27% and 15%, or with signs −14%, −27% and −9% (mark 15%). That misses.", "Lattice constants from rutile to RuO₂, IrO₂ and SnO₂, in r²SCAN+rVV10, PBEsol and the LDA: 6 changes are off by 10%, 17% and 16% of their mean size (mark 20%); the sign is right in 6, 6 and 6 of 6 (mark 100%). That passes.", "Undoped oxides' lattice constants at room temperature, in r²SCAN+rVV10, PBEsol and the LDA: 12 values are off by a mean 0.2%, 0.3% and 1.2%, or with signs −0.2%, −0.3% and −1.2% (mark 0.5%). That passes.", "Undoped oxides' optical permittivity, which for the first method is PBEsol's on its structure, in r²SCAN+rVV10, PBEsol and the LDA: 7 values are off by a mean 15%, 16% and 15%, or with signs 15%, 16% and 15% (mark 10%). That misses.", "Undoped oxides' gaps, mostly optical ones, in HSE06, the dielectric-dependent hybrid, r²SCAN+rVV10, PBEsol and the LDA: 18 values are off by a mean 8%, 6%, 29%, 42% and 40%, or with signs −2.6%, 3.0%, −29%, −42% and −40% (mark 10%); 11 changes are off by 38%, 20%, 38%, 48% and 43% of their mean size (mark 50%); the sign is right in 10, 11, 10, 9 and 10 of 11 (mark 80%). That passes.", "Undoped rutile TiO₂ is much too soft here. Its permittivity in r²SCAN+rVV10 is about 270 along a and 440 along c, against a measured 90 and 167 at room temperature, and 115 and 251 at 4 K (Samara and Peercy). So it probably turns polar too readily with strain or dopants. In PBEsol even the stress-free crystal distorts, by its vibration at (½, ½, ¼), which the real one doesn't.", "A ferroelectric cell's permittivity is that of one frozen domain. So a dopant or strain that makes it more polar can lower it here, and yet raise it at room temperature, by bringing the Curie point nearer. No such permittivity has a check against measurements.", "A finer k-mesh moved a soft mode's force constant by up to 0.1 eV/Å² in rutile, anatase and SrTiO₃, which is about 3% of a permittivity of 100, and 30% of one of 1,000. Equivalent axes can differ by as much. Four cases were repeated whole on finer meshes, which moved their gaps by under 1%.", "In the first 63 repeats in Quantum ESPRESSO, with other potentials, PBEsol's 1/ε differed by a median 3%. Soft crystals differed more: KTaO₃'s permittivity was about 330 here and 2,500 there, and BaO's 109 and 75.", "The learned potential slightly favours polar forms. Of the first 135 cells that were searched again from another seed, two ended lower, by 1 and 4 meV per formula unit. "], "doubts": ["Some of these results are doubtful; see the notes after them."], "static_permittivity_normal_to_the_film": {"r²SCAN+rVV10": 280, "PBEsol": 325, "LDA": 394}, "static_permittivity_along_a_b_c": {"r²SCAN+rVV10": [151, 151, 280], "PBEsol": [132, 132, 325], "LDA": [187, 187, 394]}, "mean_static_permittivity": {"r²SCAN+rVV10": 194, "PBEsol": 196, "LDA": 256}, "optical_permittivity_along_a_b_c": {"PBEsol on the r²SCAN+rVV10 structure": [6.87, 6.87, 8.67], "PBEsol": [6.73, 6.73, 8.55], "LDA": [7.05, 7.05, 8.84]}, "normal to the film": {"static_permittivity's_numerical_range": {"r²SCAN+rVV10": [265, 299], "PBEsol": [302, 364], "LDA": [366, 428]}, "permittivity_between_fields_of_±1_MV_per_cm": {"r²SCAN+rVV10": 428, "PBEsol": 530, "LDA": 397}, "polarisation_gained_in_each_field_uC_per_cm2": {"r²SCAN+rVV10": [37.78, 37.78], "PBEsol": [46.87, 46.87], "LDA": [35.08, 35.08]}, "energy_stored_in_each_field_J_per_cm3": {"r²SCAN+rVV10": [23.29, 23.29], "PBEsol": [24.85, 24.85], "LDA": [14.96, 14.96]}}, "soft_mode_along_a_b_c_per_cm": {"r²SCAN+rVV10": [107, 107, 126], "PBEsol": [109, 109, 111], "LDA": [108, 108, 110]}, "its_share_of_the_ions'_permittivity": {"r²SCAN+rVV10": [0.39, 0.39, 0.97], "PBEsol": [0.44, 0.44, 0.4], "LDA": [0.31, 0.31, 0.99]}, "the_cell's_lowest_and_highest_optical_vibration_per_cm": {"PBEsol": [26, 772]}, "gap_eV": {"r²SCAN+rVV10": 2.29, "PBEsol": 1.97, "LDA": 1.9, "HSE06": 3.47, "dielectric-dependent hybrid": 3.15}, "dielectric-dependent_hybrid's_share_of_exact_exchange": 0.134, "space_group": {"r²SCAN+rVV10": "I-4", "PBEsol": "I-4", "LDA": "I-4"}, "a_b_c_A": {"r²SCAN+rVV10": [4.676, 4.676, 2.921], "PBEsol": [4.685, 4.685, 2.91], "LDA": [4.643, 4.643, 2.886]}, "angles_deg": {"r²SCAN+rVV10": [90.0, 90.0, 90.0], "PBEsol": [90.0, 90.0, 90.0], "LDA": [90.0, 90.0, 90.0]}, "volume_per_formula_unit_A3": {"r²SCAN+rVV10": 31.92, "PBEsol": 31.94, "LDA": 31.1}, "mean_polar_shift_of_Ti_along_a_b_c_A": {"r²SCAN+rVV10": [0.0, 0.0, 0.0], "PBEsol": [0.0, 0.0, 0.0], "LDA": [0.0, 0.0, 0.0]}, "as_a_film": {"normal_along_a_b_c": [0.0, 0.0, 1.0], "mean_stress_in_the_plane_GPa": {"r²SCAN+rVV10": 6.3, "PBEsol": 5.6, "LDA": 6.9}, "energy_over_the_stress-free_cell_meV_per_formula_unit": {"r²SCAN+rVV10": 27.1, "PBEsol": 23.4, "LDA": 28.7}}, "what_explains_them_in_r²SCAN+rVV10": {"by_element": {"Ti": {"mean_bond_A": 1.957, "shortest_bond_A": 1.886, "coordination": 5.8, "largest_shift_A": 0.11, "mean_PBEsol_born_charge_along_a_b_c_e": [5.8, 5.8, 7.58]}, "O": {"largest_shift_A": 0.01, "mean_PBEsol_born_charge_along_a_b_c_e": [-2.9, -2.9, -3.79]}}, "framework's_bonds": {"ideal": 48, "lost": 0, "new": 0}, "valence_edge": {"over_the_mean_potential_at_the_oxygen_cores_eV": 122.69, "elements'_shares": {"O": 0.95, "Ti": 0.05}}, "conduction_edge": {"over_the_mean_potential_at_the_oxygen_cores_eV": 124.98, "elements'_shares": {"Ti": 0.96}}}, "changes": {"from": "rutile TiO₂, as a (001) film at 0% biaxial strain", "1000 over the static permittivity normal to the film": {"r²SCAN+rVV10": 1.3, "PBEsol": 2.0, "LDA": -0.5, "methods_agree_on_the_sign": "no"}, "1000 over the mean static permittivity": {"r²SCAN+rVV10": 2.1, "PBEsol": 3.1, "LDA": -0.2, "methods_agree_on_the_sign": "too close to tell"}, "the permittivity between fields of ±1 MV/cm normal to the film": {"r²SCAN+rVV10": 124.0, "PBEsol": 115.0, "LDA": 125.0, "methods_agree_on_the_sign": "yes"}, "the gap, in eV": {"r²SCAN+rVV10": 0.08, "PBEsol": 0.1, "LDA": 0.06, "HSE06": 0.07, "dielectric-dependent hybrid": 0.15, "methods_agree_on_the_sign": "yes"}}, "r²SCAN+rVV10_structure": {"cell_A": [[4.676, 4.676, 0.0], [4.676, -4.676, 0.0], [-4.676, 0.0, -5.841]], "fractional_positions": {"Ti": "0.3703 0.8586 0.7503; 0.1107 0.6332 0.2497; 0.8799 0.3916 0.7503; 0.2664 0.2451 0.4997; 0.6390 0.1164 0.2497; 0.0086 0.0143 0.0003; 0.7334 0.7547 0.4997; 0.4918 0.4860 0.0003", "O": "0.3750 0.1808 0.7496; 0.3748 0.5690 0.7498; 0.0561 0.7500 0.5004; 0.4443 0.7502 0.5002; 0.1257 0.3196 0.2505; 0.1251 0.9306 0.2501; 0.1944 0.5000 0.9999; 0.8747 0.0689 0.7496; 0.8749 0.6807 0.7498; 0.5560 0.2501 0.5002; 0.9442 0.2503 0.5004; 0.6248 0.4308 0.2505; 0.3055 0.9999 0.9999; 0.6942 0.9993 0.9995; 0.6250 0.8195 0.2501; 0.8054 0.5002 0.9995"}}, "notes_on_the_results": {"doubts": ["In r²SCAN+rVV10 and PBEsol a field of 1 MV/cm polarises it over 50% more than its static permittivity would, so it's probably driven into or near another form, and may not come back.", "In r²SCAN+rVV10 and the LDA a vibration is so flat that the space group, and the directions of any tilts or polarisation, aren't settled."]}, "run_times": ["a search with the learned potential PET-MAD, 2 runs (24 atoms): 63 to 136 s each on 16 vCPUs (AMD EPYC).", "PBEsol relaxation in VASP, 6 runs (24 atoms): 354 to 577 s each on 16 vCPUs (AMD EPYC, Intel Xeon).", "PBEsol forces on displaced atoms in VASP, 12 runs (24 atoms): 512 to 1,072 s each on 16 vCPUs (AMD EPYC, Intel Xeon).", "r²SCAN+rVV10 relaxation in VASP, 2 runs (24 atoms): 1,035 to 1,492 s each on 16 vCPUs (AMD EPYC).", "PBEsol permittivity and Born charges by perturbation theory in VASP, 3 runs (24 atoms): 871 to 1,226 s each on 16 vCPUs (AMD EPYC).", "r²SCAN+rVV10 forces on displaced atoms in VASP, 6 runs (24 atoms): 582 to 862 s each on 16 vCPUs (AMD EPYC, Intel Xeon).", "r²SCAN+rVV10 relaxation under constant forces in VASP, 4 runs (24 atoms): 1,131 to 1,561 s each on 16 vCPUs (AMD EPYC, Intel Xeon).", "r²SCAN+rVV10 levels on a fine mesh in VASP (24 atoms): 478 s on 16 vCPUs (AMD EPYC).", "PBEsol relaxation under constant forces in VASP (24 atoms): 968 s on 16 vCPUs (AMD EPYC).", "PBEsol levels on a fine mesh in VASP, 3 runs (24 atoms): 187 to 295 s each on 16 vCPUs (AMD EPYC).", "LDA relaxation in VASP, 2 runs (24 atoms): 357 to 877 s each on 16 vCPUs (AMD EPYC).", "LDA forces on displaced atoms in VASP, 3 runs (24 atoms): 141 to 873 s each on 16 vCPUs (AMD EPYC, Intel Xeon).", "LDA permittivity and Born charges by perturbation theory in VASP (24 atoms): 1,092 s on 16 vCPUs (AMD EPYC).", "LDA relaxation under constant forces in VASP (24 atoms): 727 s on 16 vCPUs (AMD EPYC).", "LDA levels on a fine mesh in VASP (24 atoms): 136 s on 16 vCPUs (Intel Xeon).", "HSE06 single point in VASP, 2 runs (24 atoms): 628 to 667 s each on 32 vCPUs (AMD EPYC).", "dielectric-dependent hybrid single point in VASP (24 atoms): 478 s on 32 vCPUs (AMD EPYC)."]}